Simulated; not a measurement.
{"material": "P-6m2 WN(0001) on P6₃/mmc C(0001)", "family": "joints between two conductors", "design": {"substrate": "C P6_3/mmc", "film": "WN", "fit": 1}, "method": "One abrupt interface between two stoichiometric slabs in vacuum, at 0 K, with the film strained to the substrate. Indices are on the axes of each space group's standard setting. Each crystal was relaxed beforehand in r²SCAN+rVV10 in VASP. The learned potential PET-MAD ranked its faces and endings, and with D3 chose the arrangement, and but for magnetic metals and some other magnets set the film's thinning and inner displacements and each slab's far face, which DFT holds as they are. r²SCAN+rVV10 in our DFT code (PAW, 480 eV, dipole correction) relaxed up to 6 Å on each side of the interface, and the same atoms of each slab alone, for up to three pairs of endings. The values are those of the pair with the highest work of separation less the cost of its two cuts, which is the potential's less what the bare slabs gain in DFT.", "check_against_measurements": {"summary": "The works were compared with published values for 30 pairs. The 6 pairs of solid elements, whose values rest on estimated surface energies, were 0.27 J/m² off (root mean square), but the 24 of a metal on a carbide, nitride or boride, mostly measured as liquid drops and then raised by 28% (the median by which the solid metals' calculated surface energies exceed their liquids' measured surface tensions), were 1.3 J/m² too high on average, and their differences hardly beat predicting none (1.15 against 1.26 J/m²). The work functions of 41 faces, nearly all of elements, were 0.31 eV off, and 0.11 eV too low on average. Works between other compounds, and the distance, are unchecked. About a fifth of the library was added after this comparison: most of its magnets, ordered alloys and semimetals, every crystal of over 24 atoms, and those with Pr, Nd or a noble gas.", "properties": {"work of separation": {"bar": "missed, with an error in a change of 1.18 J/m², against a bar of 0.45 and 1.44 for predicting no change", "least_change_taken_as_resolved": "1.45 J/m²"}, "contact potential": {"bar": "missed, with an error in a change of 0.41 eV, against a bar of 0.30 and 0.82 for predicting no change", "least_change_taken_as_resolved": "0.45 eV"}}}, "warnings": ["Nothing tests how far the two crystals would react in time, or whether this interface could be grown. Other faces, endings or oxygen contents can give very different values."], "caution": "Some of these results are doubtful; see the notes after them.", "substrate": {"formula": "C", "space_group": "P6_3/mmc", "lattice_lengths_A": [2.456, 2.456, 6.64], "face": "(0001)", "cells_in_the_ending": 1, "outer_planes_before_relaxing": "C₂, C₂ at 3.3 Å", "bare_work_function_eV": 4.3}, "film": {"formula": "WN", "space_group": "P-6m2", "lattice_lengths_A": [2.845, 2.845, 2.888], "face": "(0001)", "cells_in_the_ending": 1, "outer_planes_before_relaxing": "N, W at 1.4 Å, N at 2.9 Å", "on_the_relaxed_bare_face": "each element's outermost atom lies at a depth of 0.0 Å for N and 1.1 Å for W", "note": "The lattice lengths are the unstrained crystal's, and the bare levels the strained film's.", "bare_work_function_eV": 7.16}, "fit": "3 cells of WN(0001) on 4 of C(0001), with [1-100] along [11-20], in 20.9 Å² and 56 atoms; the film is strained by −0.3% and −0.3% in the plane and +0.4% along its normal", "values": {"work_of_separation_J_per_m2": 0.62, "shortest_distance_across_A": 3.09, "contact_potential_eV": 2.86}, "standard_errors": {"contact_potential_eV": 0.08}, "definitions": {"work_of_separation_J_per_m2": "The energy to part the interface into two relaxed slabs, with the film still strained.", "shortest_distance_across_A": "The shortest distance between an atom of the substrate and one of the film.", "contact_potential_eV": "The film's work function less the substrate's, on the bare faces that join.", "standard_errors": "Rough allowances for tied endings, a field in a slab, charge in r²SCAN's bands or a semimetal's gap on the k-mesh. They aren't statistical, and leave out the method's own error."}, "search": ["the learned potential PET-MAD, with D3's dispersion, relaxed 32 placings of 2 pairs of endings, and has a work of separation of 0.75 J/m² for this one", "C ends, before relaxing and in one cell of its face, in C₂, C₂ at 3.3 Å", "WN ends, before relaxing and in one cell of its face, in N, W at 1.4 Å, N at 2.9 Å"], "other_endings": ["in the same DFT with WN ending in W, N at 1.4 Å, W at 2.9 Å, which ranks 0.31 J/m² behind: contact potential +0.99 eV and work of separation 0.30 J/m², with a bare work function of 5.29 eV for WN and W–C nearest across (its joined cell's furthest atom, of C, moved 0.13 Å)"], "bonding": "shortest distance across 3.09 Å (N–C, the film's atom first); contacts within 1.17 times their covalent radii and 0.7 Å of both atoms' shortest: none", "structure": {"cell_A": [[4.912, 0.0, 0.0], [-2.456, 4.254, 0.0], [0.0, 0.0, 38.4]], "symbols": "C C C C C C C C C C C C C C C C C C C C C C C C C C C C C C C C W N W N W N W N W N W N W N W N W N W N W N W N", "substrate_atoms": 32, "positions_from_the_learned_potential_A": [[2.44, 4.25, 7.62], [-0.02, 1.41, 7.62], [2.45, 4.25, 11.13], [1.22, 0.71, 11.13], [2.46, 4.23, 14.6], [0.01, 1.39, 14.6], [2.47, 4.2, 18.09], [1.24, 0.65, 18.09], [3.66, 2.12, 7.62], [-1.25, 3.54, 7.62], [3.68, 2.12, 11.13], [-0.01, 2.83, 11.13], [3.69, 2.1, 14.6], [-1.22, 3.52, 14.6], [3.7, 2.07, 18.09], [0.01, 2.78, 18.08], [-0.02, 4.25, 7.62], [2.44, 1.41, 7.62], [-0.01, 4.25, 11.13], [3.68, 0.71, 11.13], [0.01, 4.23, 14.6], [2.46, 1.39, 14.6], [0.01, 4.2, 18.09], [3.7, 0.65, 18.08], [1.21, 2.12, 7.62], [1.21, 3.54, 7.62], [1.22, 2.12, 11.13], [2.45, 2.83, 11.13], [1.24, 2.1, 14.6], [1.24, 3.52, 14.6], [1.24, 2.07, 18.09], [2.47, 2.78, 18.09], [2.87, 3.46, 30.78], [2.05, 2.04, 29.35], [2.87, 3.46, 27.97], [2.05, 2.04, 26.52], [2.87, 3.46, 25.08], [2.05, 2.04, 23.71], [2.87, 3.46, 22.18], [2.05, 2.04, 21.03], [2.87, 0.63, 30.78], [-0.4, 3.46, 29.35], [2.87, 0.62, 27.97], [-0.41, 3.46, 26.52], [2.87, 0.62, 25.08], [-0.41, 3.46, 23.71], [2.87, 0.62, 22.18], [-0.4, 3.46, 21.03], [0.42, 2.04, 30.78], [4.51, 0.62, 29.35], [0.42, 2.04, 27.97], [4.5, 0.62, 26.52], [0.41, 2.04, 25.08], [4.51, 0.62, 23.71], [0.41, 2.04, 22.18], [4.51, 0.63, 21.03]], "relaxed_positions_A": [[2.44, 4.25, 7.62], [-0.02, 1.41, 7.62], [2.45, 4.25, 11.13], [1.22, 0.71, 11.13], [2.45, 4.23, 14.6], [-0.01, 1.4, 14.6], [2.48, 4.19, 18.03], [1.25, 0.65, 18.03], [3.66, 2.12, 7.62], [-1.25, 3.54, 7.62], [3.68, 2.12, 11.13], [-0.01, 2.83, 11.13], [3.68, 2.11, 14.6], [-1.24, 3.53, 14.6], [3.7, 2.06, 18.03], [0.02, 2.77, 18.03], [-0.02, 4.25, 7.62], [2.44, 1.41, 7.62], [-0.01, 4.25, 11.13], [3.68, 0.71, 11.13], [-0.01, 4.23, 14.6], [2.45, 1.4, 14.6], [0.02, 4.19, 18.03], [3.7, 0.65, 18.03], [1.21, 2.12, 7.62], [1.21, 3.54, 7.62], [1.22, 2.12, 11.13], [2.45, 2.83, 11.13], [1.22, 2.11, 14.6], [1.22, 3.53, 14.6], [1.25, 2.06, 18.03], [2.48, 2.78, 18.03], [2.87, 3.46, 30.74], [2.05, 2.04, 29.31], [2.87, 3.46, 27.93], [2.05, 2.04, 26.48], [2.87, 3.45, 25.05], [2.05, 2.04, 23.65], [2.87, 3.46, 22.15], [2.05, 2.05, 21.01], [2.87, 0.62, 30.74], [-0.4, 3.46, 29.31], [2.87, 0.62, 27.93], [-0.41, 3.45, 26.48], [2.87, 0.62, 25.05], [-0.4, 3.46, 23.65], [2.87, 0.62, 22.15], [-0.4, 3.47, 21.01], [0.42, 2.04, 30.74], [4.51, 0.62, 29.31], [0.42, 2.04, 27.93], [4.5, 0.62, 26.48], [0.41, 2.04, 25.05], [4.51, 0.62, 23.65], [0.41, 2.04, 22.15], [4.51, 0.63, 21.01]], "largest_force_eV_per_A": 0.024}, "notes_on_the_results": {"warnings": ["C has few states at its Fermi level, which its faces, strain or doping can therefore move, and it's calculated without spin–orbit coupling. On this k-mesh its slab shows a gap of 0.15 eV, within which that level is unsure, and the standard errors allow half of it."]}, "run_times": ["structure search with the learned potential PET-MAD and D3 (56 atoms): 207 s on 16 vCPUs (AMD EPYC).", "r²SCAN+rVV10 relaxation of a slab in our DFT code, 5 runs (24 to 56 atoms): 29 to 98 s each on 16 vCPUs (AMD EPYC, Intel Xeon).", "r²SCAN+rVV10 single point of a slab in our DFT code, 5 runs (24 to 56 atoms): 66 to 295 s each on 16 vCPUs (Intel Xeon)."]}